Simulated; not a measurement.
{"formula": "Na2SO3", "space_group": "P-3", "property": "electric field gradients and quadrupole couplings", "method": {"name": "r²SCAN", "program": "dft", "known_error": "In our tests on 74 crystals, 83 quadrupole couplings of various elements lay typically 10% from the measured ones, and within 25% four times in five, though small ones can be far off."}, "notes": ["The gradients are for atoms at rest. Vzz is the tensor's principal value of largest size. A coupling is the size of eQVzz/h, for the isotope's tabulated quadrupole moment Q (Stone, IAEA, INDC(NDS)-0833, 2021). A site's number counts its element's sites in the structure's order.", "The remaining notes are on the crystal's structure and ground state.", "The gap in r²SCAN is typically 20 to 30% too narrow, by our tests."], "caution": "The crystal's structure or ground state is in some doubt; see the notes after the results.", "values": {"sites": {"Na1": {"Vzz_1e21_V_per_m2": 0.011, "asymmetry": 0.0, "Vzz_axis": "along c", "isotope": "23Na", "quadrupole_coupling_size_MHz": 0.029, "highest_NQR_line_MHz": 0.014}, "Na2": {"Vzz_1e21_V_per_m2": -0.46, "asymmetry": 0.0, "Vzz_axis": "along c", "isotope": "23Na", "quadrupole_coupling_size_MHz": 1.16, "highest_NQR_line_MHz": 0.579}, "Na3": {"Vzz_1e21_V_per_m2": 0.49, "asymmetry": 0.0, "Vzz_axis": "along c", "isotope": "23Na", "quadrupole_coupling_size_MHz": 1.23, "highest_NQR_line_MHz": 0.617}, "S": {"Vzz_1e21_V_per_m2": -20.1, "asymmetry": 0.0, "isotope": "33S", "quadrupole_coupling_size_MHz": 33.6, "highest_NQR_line_MHz": 16.8}, "O": {"Vzz_1e21_V_per_m2": 12.2, "asymmetry": 0.03, "isotope": "17O", "quadrupole_coupling_size_MHz": 7.54, "highest_NQR_line_MHz": 2.26}}}, "structure": {"cell": {"a": 5.45, "c": 6.051}, "sites": [["Na", "1a", 0, 0, 0], ["Na", "1b", 0, 0, 0.5], ["Na", "2d", "1/3", "2/3", 0.1598], ["S", "2d", "1/3", "2/3", 0.664], ["O", "6g", 0.1213, 0.3809, 0.7669]], "relaxed_in": "r²SCAN", "starting_structure": "a calculated one from the Materials Project"}, "ground_state": {"method": "r²SCAN", "program": "dft", "energy_above_hull_meV_per_atom": 69, "magnetic_order": "none"}, "notes_on_the_results": {"notes": ["The remaining notes are on the crystal's structure and ground state.", "Learned potentials relaxed some other structures of this formula and put them higher, and DFT didn't calculate them, so one may still be lower."]}, "run_times": {"this_property": ["r²SCAN single point with electric field gradients (12 atoms, 294 k-points): 7 s on 4 vCPUs (AMD EPYC)."]}}